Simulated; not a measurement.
{"formula": "Sr5Mn2N6", "space_group": "C2/c", "property": "surface energy and band edges", "of": {"face": "(1 1 0)", "terminations": ["N, with Sr at 0.10 Å and SrMnN at 0.32 Å beneath it as cut", "N, with Sr at 0.10 Å and SrMnN at 0.32 Å beneath it as cut"]}, "method": {"name": "r²SCAN on a slab", "program": "dft"}, "notes": ["The cut breaks 15.1 Sr–N (2.55 to 2.97 Å), 2.5 Mn–N (2.18 Å) and 1.3 Mn–Mn (2.53 Å) bonds per nm², for the two new faces together.", "The slab's two sides end in the same planes, but their atoms may lie differently, so its energy and stress are their means, and any pair of numbers has one for each.", "The slab is bare and stoichiometric. A learned potential (PET-OMat) chose its cut and starting positions, from which r²SCAN relaxed it.", "The remaining notes are on the crystal's structure and ground state.", "r²SCAN can choose the wrong magnetic order, or give one to a crystal that really has none."], "caution": "Some of these results are doubtful; see the notes after them.", "structure": {"cell": {"a": 10.217, "b": 6.693, "c": 13.211, "beta": 101.85}, "sites": [["Sr", "4e", 0, 0.1236, 0.25], ["Sr", "8f", 0.0636, 0.2358, 0.9972], ["Sr", "8f", 0.1587, 0.4052, 0.7163], ["Mn", "8f", 0.2281, 0.3878, 0.4332], ["N", "8f", 0.062, 0.4546, 0.374], ["N", "8f", 0.1494, 0.0434, 0.6424], ["N", "8f", 0.2182, 0.0619, 0.4335]], "relaxed_in": "r²SCAN", "starting_structure": "a calculated one from the Materials Project", "slab": {"atoms": 52, "thickness_A": 11.1, "surface_cell": {"a": 6.11, "b": 13.21, "gamma": 99.9}}}, "values": {"mean_surface_energy_J_per_m2": null, "ionisation_energy_eV": null, "electron_affinity_eV": null}, "ground_state": {"method": "r²SCAN", "program": "dft", "energy_above_hull_meV_per_atom": 50, "magnetic_order": "antiferromagnetic"}, "notes_on_the_results": {"notes": ["The slab, or the cell that it's set against, may not have kept the crystal's state of spins and orbitals. More than 3.5 Å below the face, neighbouring atoms move 0.7 Å against each other as the slab relaxes, so it may no longer be a piece of this crystal. So its figures are unreliable, and none is given as a value.", "The remaining notes are on the crystal's structure and ground state.", "Against the structure on which the magnetic orders were first compared, the lowest one's relaxation strains the crystal by up to 2.5% and shifts atoms by up to 0.14 Å.", "Without a U, the gap in r²SCAN of a compound with moments on an open d shell can be several times too narrow."], "on_the_method": {"known_error": "None applies, since it gives no value."}}, "run_times": {"this_property": ["The learned potential PET-OMat, first guess at the structure, which DFT may not use (26 atoms): 11 s on 4 vCPUs (Intel Xeon).", "The learned potential PET-OMat, screening and relaxations of candidate slabs, 5 runs: from 16 s (at most 96 atoms) to 7.2 min (at most 96 atoms, 12 faces) on 16 vCPUs (AMD EPYC), summing to 20 min.", "r²SCAN relaxation in a fixed cell, 3 runs (8 k-points, spin-polarised, cell with vacuum): from 4.2 min (78 atoms, 7 steps) to 13 min (52 atoms, 15 steps) on 16 vCPUs, summing to 24 min.", "r²SCAN single point, 7 runs (spin-polarised): from 69 s (26 atoms, 100 k-points) to 7.3 min (78 atoms, 15 k-points, cell with vacuum) on 16 vCPUs (Intel Xeon), summing to 23 min.", "r²SCAN single point (260 atoms, 5 k-points, spin-polarised, cell with vacuum): 34 min on 32 vCPUs (Intel Xeon).", "r²SCAN single point with band energies, 2 runs (spin-polarised): 14 s (26 atoms, 50 k-points, bands at 1 k-point) and 13 min (78 atoms, 15 k-points, bands at 17 k-points, cell with vacuum) on 16 vCPUs.", "r²SCAN single point with band energies (26 atoms, 18 k-points, bands at 1 k-point, spin-polarised): 50 s on 4 vCPUs (Intel Xeon).", "HSE06 single point with band energies (26 atoms, 18 k-points, bands at 3 k-points, spin-polarised): 59 s on 16 vCPUs (AMD EPYC).", "HSE06 single point (52 atoms, 6 k-points, spin-polarised, cell with vacuum): 8.6 min on 16 vCPUs (Intel Xeon).", "r²SCAN single point, out of memory (260 atoms, 18 k-points, spin-polarised, cell with vacuum): 23 s on 16 vCPUs (Intel Xeon).", "Together these used 42 vCPU-hours.", "These runs were for 3 cuts of its faces together."]}}